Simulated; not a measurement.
{"formula": "RbNa2BO3", "space_group": "Pmmn", "property": "Bader charges", "method": {"name": "r²SCAN, with Bader's analysis of the density", "program": "our DFT code", "known_error": "In our tests on over 100 crystals, our DFT code's and VASP's mean charges of an element differed by 0.01 e in the median, and by about 0.3 e at most, in perchlorates, where our DFT code's match a calculation with all the electrons."}, "notes": ["A Bader charge is not an oxidation state: in a salt it's usually smaller, and in an alloy it also counts how the atoms share the space.", "Our own script averages the atoms' charges, and gives any maximum of the density on a bond between two like atoms of a non-metal or metalloid to those atoms.", "The remaining notes are on the crystal's structure and ground state.", "The gap in r²SCAN is typically 20 to 30% too narrow, by our tests."], "values": {"mean_charges_e": {"Rb": 0.83, "Na": 0.87, "B": 2.37, "O": -1.64}, "mean_basin_volumes_Å3": {"Rb": 24.4, "Na": 8.2, "B": 1.6, "O": 17.6}}, "structure": {"origin_choice": 2, "cell": {"a": 5.668, "b": 6.084, "c": 5.526}, "sites": [["Rb", "2a", 0.25, 0.25, 0.1104], ["Na", "4e", 0.25, 0.5187, 0.6343], ["B", "2b", 0.25, 0.75, 0.2133], ["O", "2b", 0.25, 0.75, 0.9639], ["O", "4f", 0.5398, 0.25, 0.655]], "relaxed_in": "r²SCAN", "starting_structure": "a measured one from the Crystallography Open Database"}, "ground_state": {"method": "r²SCAN", "program": "our DFT code", "energy_above_hull_meV_per_atom": 0, "magnetic_order": "none"}, "run_times": {"this_property": ["Our DFT code, r²SCAN single point with Bader charges (14 atoms, 200 k-points): 17 s on 4 vCPUs (AMD EPYC)."]}}